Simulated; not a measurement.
{"formula": "Tl4CdI6", "space_group": "P4/mnc", "property": "relaxed structure and ground state", "method": {"name": "r²SCAN", "program": "dft", "spin_orbit_shift_from": {"band gap": "r²SCAN+SOC", "formation energy": "r²SCAN+SOC"}, "in_general": "The crystal is relaxed with density functional theory in a plane-wave PAW code, using r²SCAN, a meta-GGA functional, with spin. DFT starts from a learned potential's guess (PET-MAD or PET-OMat) where that lies near the starting structure, and from the starting structure too where the guess goes far. A few collinear magnetic orders are tried wherever a moment survives, and the relaxation keeps the starting symmetry unless such an order lowers it. All this is at 0 K, for perfectly ordered crystals, without zero-point energy, spin–orbit coupling, a Hubbard U or long-range dispersion forces."}, "caution": "Some of these results are doubtful; see the notes after them.", "values": {"volume_Å3_per_atom": 38.57, "density_g_per_cm3": 6.62, "formation_energy_eV_per_atom": -0.757, "cohesive_energy_eV_per_atom": 2.3, "band_gap_eV": 2.5, "least_direct_gap_eV": 2.5, "formation_energy_with_spin_orbit_eV_per_atom": -0.689, "band_gap_with_spin_orbit_eV": 2.1, "magnetic_order": "none"}, "structure": {"cell": {"a": 9.286, "c": 9.84}, "sites": [["Tl", "8g", 0.1507, 0.6507, 0.25], ["Cd", "2a", 0, 0, 0], ["I", "4e", 0, 0, 0.2907], ["I", "8h", 0.1369, 0.3092, 0]], "relaxed_in": "r²SCAN", "starting_structure": "a measured one from the Crystallography Open Database", "before_relaxation": {"space_group": "P4/mnc", "cell": {"a": 9.229, "c": 9.605}, "sites": [["Tl", "8g", 0.1466, 0.6466, 0.25], ["Cd", "2a", 0, 0, 0], ["I", "4e", 0, 0, 0.289], ["I", "8h", 0.1411, 0.3157, 0]]}}, "measured": ["Measured at an unlisted temperature: a = 9.229 Å and c = 9.605 Å (Wang et al., Crystal Growth & Design, 2014; COD 4510234). The relaxed volume is 3.7% larger. In the measured cell, the relaxed fractional coordinates put every atom within 0.08 Å of its measured place."], "notes_on_the_results": {"notes": ["Relaxed Tl₄CdI₆: space group P4/mnc, 22 atoms in the primitive cell, 38.57 Å³ per atom, 6.62 g/cm³", "Neighbours: Tl has 8 I at 3.48 to 4.02 Å and 1 Tl at 3.96 Å. Cd has 6 I (2 at 2.86 and 4 at 3.14 Å) [CdI₆ octahedron]. I1 has 1 Cd at 2.86 Å and 4 Tl at 3.56 Å. I2 has 1 Cd at 3.14 Å and 6 Tl (2 at 3.48, 2 at 3.65 and 2 at 4.02 Å).", "Formation energy: −0.757 eV per atom, from hcp Tl (space group P6_3/mmc), hcp Cd (space group P6_3/mmc) and solid I₂ (space group Cmce).", "Magnetism: no moments survive from a start with parallel spins.", "Band gap (r²SCAN): 2.50 eV, direct, at Γ.", "Band gap in r²SCAN, with spin–orbit coupling: 2.10 eV, against 2.50 eV without it. The edges weren't searched for, so the gap with it may be narrower. With it the gap is direct, or nearly so.", "In r²SCAN the coupling raises the formation energy by 0.068 eV per atom, to −0.689."], "on_the_method": {"caveats": ["The edges weren't searched for, so the gap with spin–orbit coupling may be narrower. With it the gap is direct, or nearly so."]}}, "run_times": {"this_calculation": ["r²SCAN single point, 2 runs (22 atoms): 17 s (8 k-points) and 75 s (3×3×3 k-mesh, spin-polarised) on 4 vCPUs (Intel Xeon).", "r²SCAN relaxation, 2 runs (22 atoms): 13 s (3×3×3 k-mesh, 6 steps) and 18 s (54 k-points, 2 steps) on 16 vCPUs (AMD EPYC).", "r²SCAN single point with band energies (22 atoms, 3×3×3 k-mesh, bands at 52 k-points): 29 s on 16 vCPUs (AMD EPYC).", "r²SCAN single point with band energies (22 atoms, 3×3×3 k-mesh, bands at 5 k-points): 29 s on 4 vCPUs (Intel Xeon).", "r²SCAN+SOC single point with band energies (22 atoms, 8 k-points, bands at 9 k-points): 25 s on 16 vCPUs (AMD EPYC).", "Together these used 31 vCPU-minutes."]}}